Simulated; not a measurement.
{"formula": "Mg5In2", "space_group": "Ibam", "property": "optical response and colour of a metal", "method": {"name": "r²SCAN", "program": "dft", "known_error": "In our tests on 21 metals, its reflectance near 633 nm missed the measured one by 4 percentage points in the median, but by 19 to 28 in copper, TiN and AuAl₂, and in an earlier test by 38 in VN."}, "notes": ["The spectrum is that of independent particles, without local fields or spin–orbit coupling. The free electrons' damping isn't calculated, but taken as 0.1 eV. The transitions between bands are smeared by 0.1 eV, and their lifetimes, which would smooth peaks and dips, are left out.", "A reflectance is a flat surface's at normal incidence, and the colour is that of its mirror reflection in daylight. They and ε are means over polarisations. The film is free-standing and has that mean ε, and the sunlight is AM1.5G. The sphere is far smaller than the wavelength, and a value for a range is a mean over photon energy.", "The lowest plasmon is taken as the first energy at which ε₁ rises through zero with an ε₂ under 2, or under 5 if that zero is sharp. The strongest peak of energy loss can lie far higher. Over 8 eV ε₁ often grazes zero, so the plasmon can be many eV wide, and another zero could have counted. Its energy hasn't been tested against measurement."], "structure": {"cell": {"a": 7.311, "b": 14.091, "c": 6.216}, "sites": [["Mg", "4a", 0, 0, 0.25], ["Mg", "8g", 0, 0.2327, 0.25], ["Mg", "8j", 0.1642, 0.4115, 0], ["In", "8j", 0.2326, 0.622, 0]], "relaxed_in": "r²SCAN", "starting_structure": "a calculated one from the Materials Project"}, "values": {"unscreened_plasma_energy_of_free_electrons_eV": 5.26, "least_unscreened_plasma_energy_over_polarisations_eV": 5.04, "polarisation_of_plasmon_and_onset": "along b", "lowest_plasmon_eV": 11.49, "interband_onset_eV": null, "reflectance_percent": {"450 nm": 81, "550 nm": 78, "633 nm": 79, "650 nm": 79}, "permittivity_at_633_nm": {"ε1": -29, "ε2": 32}, "interband_ε2": {"0.5 eV": 54, "0.75 eV": 25, "1 eV": 26, "1.25 eV": 54, "1.5 eV": 78, "2 eV": 29, "3 eV": 8.4, "5 eV": 1.4}, "plasmonic_quality_−ε1/ε2_at_633_nm": 0.93, "colour_CIELAB": {"L*": 91, "a*": 0, "b*": -2, "C*": 2}, "sunlight_absorbed_by_an_opaque_piece_percent": 25, "daylight_through_a_10_nm_film_percent": 12, "width_of_hyperbolic_range_eV": 0.0, "absorption_of_a_small_sphere_in_water_um2_per_um3": {"400 to 700 nm": 7.2, "700 to 1350 nm": 2.2}, "mean_interband_ε2_from_800_to_2500_nm": 45}, "ground_state": {"method": "r²SCAN", "program": "dft", "energy_above_hull_meV_per_atom": 0, "magnetic_order": "none"}, "notes_on_the_results": {"notes": ["The free electrons' plasma energy is 5.26 eV (5.1 along a, 5.6 along b and 5.0 along c). The plasmon is given for light polarised along b, where the crystal conducts best. That polarisation's ε₁ first rises through zero at 1.05 eV, but with an ε₂ of 35 that is too damped to count as a plasmon. The lowest zero that is sharp, or has little loss, is the plasmon at 11.49 eV.", "Up to 8 eV, the mean ε₂ of the transitions between bands has a local peak of 81 at 1.4 eV. For light polarised along b, the ε₂ of the transitions between bands is already over 1 at 0.3 eV, the lowest energy that is looked at, so no onset is given. A clear window, in which it stays under 1 just above the plasmon, is looked for only where the plasmon lies under 5 eV.", "The absorption of a small sphere of it in water has no strong, clear peak between 0.5 and 5 eV, but rises to 142 μm² per μm³ by 5 eV. The sphere's plasmon needs ε₁ near −3.5 and a small ε₂.", "From 0.88 eV to 1.04 eV, ε₁ is negative for one polarisation and positive for another, and that is the widest of several such stretches. But to count as hyperbolic it has to be larger in size than ε₂ in both, and no such range is 0.05 eV wide. Within that stretch it comes nearest at 0.93 eV, where ε is 6.9 + 32i along a, −15 + 32i along b and 8.1 + 16i along c."]}, "run_times": {"this_property": ["r²SCAN single point with independent-particle optics (14 atoms, 240 k-points, 90 empty bands): 8.6 min on 16 vCPUs (AMD EPYC)."]}}